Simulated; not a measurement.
{"property": "hyperfine couplings of a paramagnetic defect, as ESR and ENDOR would see them", "host": "monoclinic ZrO₂", "formula": "ZrO2", "defect": "N on a site of O next to N on a site of O", "symbol": "N_O–N_O", "charge": 1, "spin_S": "1/2", "lies_on": "site 2 of O's 2 kinds (3 Zr at a mean 2.09 Å in the crystal) and site 2 of O's 2 kinds (3 Zr at a mean 2.09 Å in the crystal)", "method": "Every coupling is calculated by DFT, and not measured, in the plane-wave PAW program VASP 6.6.1 (a patched build), with the tensors as in Szász, Hornos, Marsman and Gali (Phys. Rev. B 88, 075202). Each is under its method's name: the screened hybrid HSE06; DD-PBE0, an unscreened hybrid with a share of 1/ε∞ = 0.206 of exact exchange (with ε∞ from r²SCAN in our DFT code); the meta-GGA r²SCAN; or the GGA PBEsol. With less exact exchange a trapped carrier tends to spread further. The cell has 144 sites, on r²SCAN's lattice from our DFT code, with the Γ point alone, a cutoff of 400 eV and the PAW files N, O and Zr_sv_GW. The starting structure and the spin came from an earlier search over sites, shapes and spins, in r²SCAN and HSE06 in our DFT code. HSE06 relaxed it at that spin, aiming at forces under 0.05 eV/Å. Each method was then made self-consistent at that one structure and spin, from HSE06's orbitals. The contact term includes VASP's perturbative term for the core's polarisation at N and O, which VASP finds with a GGA's potential in every method. It leaves out the frozen core's polarisation at Zr. The calculation is scalar-relativistic, with no spin–orbit coupling, and so has no g shift and no orbital term. It has no vibrations either. Nuclear spins, moments and abundances are from EasySpin's table, after Stone (IAEA INDC(NDS)-0658 and 0650).", "lab_check": "For nuclei other than transition-metal guests' own, the method passed its check against 73 measured couplings of 45 centres: HSE06's median error in a coupling's size was 7%, with 65 within 30%. DD-PBE0's was 7%, r²SCAN's 10% and PBEsol's 19%. HSE06's median error in 16 measured quadrupole couplings' sizes was 8%, and 58 of 71 centres had the point group of their source's model. Signs weren't checked, and many of the measured values were read from abstracts or from others' tables. Another 8 measured centres have no finished calculation.", "known_error": "In tests in HSE06 on a few centres, the largest coupling of the atom with the most spin changed by up to 7% in a cell twice as large (5 centres, in SiC, AlN, Si₃N₄ and HfO₂), by up to 3% with a higher cutoff and finer grids (9 centres), and by under 1% when relaxed further (10). In the first two of those tests, weaker couplings changed by up to 11% and 6%. All of those were at the Γ point. For five more centres in smaller cells of InGaZnO₄, In₂O₃ and ZnO, three of them at a mean-value point, the higher cutoff and finer grids changed none by over 4%. In narrower gaps the spin reaches further, and the errors are larger: for Se⁺ in Si, in PBEsol, 512 sites on a mesh changed the nearest Si's coupling by about 20%, and a weaker one by over a factor of two. Each PAW file was tested on a few small radicals or free ions, against all-electron X2C in PySCF in the same functional, with the coupling's operator by our own code. Each isotope below has VASP's error in a for the worst test with s-like spin, and for the worst with pure p or d spin, whose a comes from polarisation alone, where there was such a test. Those errors are percentages of the all-electron HSE06 value, and a positive one lies on the side away from zero. With p or d spin, much of r²SCAN's and PBEsol's difference from HSE06 in a is this error in the core's treatment, so b and the atoms' spins compare the functionals more fairly. The field gradients weren't tested in that way. Quadrupole couplings of B, Zn, Ga, Ge and In may be somewhat off. Searching 61 defects again, with three times the random moves, found a lower state at 7 of their 183 stable charges (4%).", "definitions": "Couplings are for H = S·A·I, with the state's whole spin S, and include the sign of the isotope's magnetic moment. The isotropic part a is the contact term. The axial part b is half of the dipolar principal value of largest size, so an axial tensor has a + 2b along its axis and a − b across it. At g = 2, 28.0 MHz splits a line by 1 mT. Vzz is the electric field gradient's principal value of largest size, and η is |Vxx − Vyy|/|Vzz|. In the methods other than HSE06, b and Vzz are from the principal values whose axes lie nearest to HSE06's. An atom's spin is the net spin, in electrons, of all the space that is nearer to it than to any other atom, so a vacancy's is shared among its neighbours. The parts by angular momentum are those within its PAW sphere, which misses much of a diffuse orbital and can take in some of a neighbour's. Places are in Å from the defect's middle. They and the axes are in the Cartesian frame of the primitive cell below. A small v is a vacancy.", "notes": ["A small a of Zr is rough, and wasn't used in finding the point group. The couplings were calculated with VASP's fine grid doubled. "], "structure_in_HSE06": {"in_words": "One N lies 0.89 Å from a 3-fold site of O, with 1 N at 1.35 Å, 2 Zr at 2.11 to 2.21 Å and 3 O at 2.66 to 2.74 Å. One N lies 0.69 Å from a 3-fold site of O, with 1 N at 1.35 Å, 3 Zr at 2.21 to 2.22 Å and 4 O at 2.58 to 2.80 Å. Those two atoms are 1.35 Å apart.", "atoms_as_element_x_y_z_spin": ["N -0.08 0.22 0.63 0.58", "N 0.08 -0.22 -0.63 0.25", "Zr 1.25 -1.41 0.82 0.00", "Zr -1.89 1.39 1.14 0.01", "Zr -1.39 -1.72 -1.35 0.04", "Zr 1.57 0.94 -1.81 0.04", "O -0.56 -2.45 0.51 0.02", "O -2.58 -0.15 -0.17 0.01", "O 2.72 -0.17 -0.19 0.00", "O -0.64 2.89 0.50 0.02", "O -0.11 2.11 -2.18 0.00", "O 2.12 -0.24 2.46 0.01", "O 0.70 0.08 -3.53 0.00"]}, "spin_on_all_atoms_by_element": {"HSE06": {"N": 0.83, "O": 0.08, "Zr": 0.09}, "DD-PBE0": {"N": 0.82, "O": 0.08, "Zr": 0.1}, "r²SCAN": {"N": 0.82, "O": 0.09, "Zr": 0.1}, "PBEsol": {"N": 0.77, "O": 0.11, "Zr": 0.12}}, "isotopes": {"¹⁴N": {"I": "1", "γ/2π_MHz/T": 3.078, "Q_barn": 0.02044, "natural_abundance_percent": 99.632, "tests_on_radicals": {"with s-like spin": {"all_electron_a_in_HSE06_MHz": 127, "VASP's_error_percent": {"HSE06": 2, "r²SCAN": 13, "PBEsol": 5}}, "with pure p spin": {"all_electron_a_in_HSE06_MHz": 26.2, "VASP's_error_percent": {"HSE06": 6, "r²SCAN": 67, "PBEsol": 22}}, "VASP's_error_in_b_in_HSE06_percent": 3}}, "⁹¹Zr": {"I": "5/2", "γ/2π_MHz/T": -3.975, "Q_barn": -0.176, "natural_abundance_percent": 11.22, "tests_on_radicals": {"with pure d spin": {"all_electron_a_in_HSE06_MHz": 241, "VASP's_error_percent": {"HSE06": 16, "r²SCAN": 58}}, "with s-like spin": {"all_electron_a_in_HSE06_MHz": -255, "VASP's_error_percent": {"HSE06": -12, "r²SCAN": -9, "PBEsol": -10}}, "VASP's_error_in_b_in_HSE06_percent": 0}}, "¹⁷O": {"I": "5/2", "γ/2π_MHz/T": -5.774, "Q_barn": -0.0256, "natural_abundance_percent": 0.038, "tests_on_radicals": {"with s-like spin": {"all_electron_a_in_HSE06_MHz": -275, "VASP's_error_percent": {"HSE06": 3, "r²SCAN": 15, "PBEsol": 6}}, "with pure p spin": {"all_electron_a_in_HSE06_MHz": -58.8, "VASP's_error_percent": {"HSE06": 5, "r²SCAN": 69, "PBEsol": 19}}, "VASP's_error_in_b_in_HSE06_percent": 2}}}, "about_the_shells": "No symmetry was imposed on the runs. The approximate point group has those of the crystal's operations that keep the nearby atoms within 0.07 Å (0.2 Å in a flexible network, if its bonds match), and the main spins and their couplings within 15%, in HSE06 or on a mesh if one was run. Spins and tensors are averaged over it, since the supercell and its k-point often have less symmetry than the defect. Where they split like nuclei by more than that, the group found is too low. A shell is the nuclei of one element that lie about as far from the defect's middle and whose principal values match within about 5% of the largest, by symmetry or by chance. Its values are their mean, and its place, neighbours and axis are those of one of them. Only the defect's own atoms, those with the most spin and the most strongly coupled are given, and none that lies nearly as close to the defect's image in the next cell. The values are for one frozen structure, whose spin can be gathered on fewer atoms than ESR finds. A real centre that hops or tunnels between like distortions shows their average, and one on another of the host's sites may differ.", "approximate_point_group": "C1", "shells": [{"nucleus": "¹⁴N", "count": 1, "role": "the defect's own and the one with the most spin in HSE06", "place_Å": "-0.08 0.22 0.63", "neighbours": "1 N at 1.35 Å and 2 Zr at 2.11 to 2.21 Å", "spin_on_each_atom": {"HSE06": 0.583, "DD-PBE0": 0.573, "r²SCAN": 0.57, "PBEsol": 0.513}, "spin_in_its_sphere_in_HSE06": {"s": 0.015, "p": 0.376}, "isotropic_a_MHz": {"HSE06": 23.3, "DD-PBE0": 21.2, "r²SCAN": 39.0, "PBEsol": 13.3}, "core's_part_of_a_in_HSE06_MHz": -29.3, "axial_b_MHz": {"HSE06": 29.1, "DD-PBE0": 28.6, "r²SCAN": 29.0, "PBEsol": 24.9}, "principal_values_in_HSE06_MHz": [81.4, -6.81, -4.77], "axis_of_b_in_HSE06": "0.66 0.74 -0.12", "quadrupole_coupling_eQVzz/h_MHz": {"HSE06": -4.13, "DD-PBE0": -4.11, "r²SCAN": -4.18, "PBEsol": -3.87}, "η_in_HSE06": 0.16}, {"nucleus": "¹⁴N", "count": 1, "role": "the defect's own", "place_Å": "0.08 -0.22 -0.63", "from_the_nearest_atom_with_the_most_spin_Å": 1.35, "neighbours": "1 N at 1.35 Å and 3 Zr at 2.21 to 2.22 Å", "spin_on_each_atom": {"HSE06": 0.25, "DD-PBE0": 0.252, "r²SCAN": 0.248, "PBEsol": 0.26}, "spin_in_its_sphere_in_HSE06": {"s": 0.004, "p": 0.156}, "isotropic_a_MHz": {"HSE06": 3.19, "DD-PBE0": 2.67, "r²SCAN": 10.5, "PBEsol": 1.9}, "core's_part_of_a_in_HSE06_MHz": -12.6, "axial_b_MHz": {"HSE06": 13.1, "DD-PBE0": 13.1, "r²SCAN": 13.0, "PBEsol": 13.0}, "principal_values_in_HSE06_MHz": [29.3, -10.3, -9.46], "axis_of_b_in_HSE06": "0.66 0.74 -0.15", "quadrupole_coupling_eQVzz/h_MHz": {"HSE06": 3.14, "DD-PBE0": 3.12, "r²SCAN": 3.22, "PBEsol": 2.82}, "η_in_HSE06": 0.98}, {"nucleus": "⁹¹Zr", "count": 1, "place_Å": "1.57 0.94 -1.81", "from_the_nearest_atom_with_the_most_spin_Å": 3.03, "neighbours": "6 O at 2.09 to 2.27 Å and 1 N at 2.22 Å", "spin_on_each_atom": {"HSE06": 0.037, "DD-PBE0": 0.038, "r²SCAN": 0.039, "PBEsol": 0.041}, "spin_in_its_sphere_in_HSE06": {"s": 0.011, "p": 0.003, "d": 0.025, "f": 0.001}, "isotropic_a_MHz": {"HSE06": -60.8, "DD-PBE0": -59.6, "r²SCAN": -54.8, "PBEsol": -59.5}, "axial_b_MHz": {"HSE06": -6.27, "DD-PBE0": -6.35, "r²SCAN": -5.94, "PBEsol": -6.83}, "principal_values_in_HSE06_MHz": [-73.4, -54.8, -54.4], "axis_of_b_in_HSE06": "0.65 0.57 -0.51", "quadrupole_coupling_eQVzz/h_MHz": {"HSE06": -28.8, "DD-PBE0": -28.9, "r²SCAN": -28.6, "PBEsol": -29.3}, "η_in_HSE06": 0.32}, {"nucleus": "⁹¹Zr", "count": 1, "place_Å": "-1.39 -1.72 -1.35", "from_the_nearest_atom_with_the_most_spin_Å": 3.07, "neighbours": "6 O at 2.04 to 2.30 Å and 1 N at 2.22 Å", "spin_on_each_atom": {"HSE06": 0.044, "DD-PBE0": 0.044, "r²SCAN": 0.045, "PBEsol": 0.047}, "spin_in_its_sphere_in_HSE06": {"s": 0.011, "p": 0.004, "d": 0.03, "f": 0.001}, "isotropic_a_MHz": {"HSE06": -56.1, "DD-PBE0": -55.5, "r²SCAN": -51.0, "PBEsol": -53.5}, "axial_b_MHz": {"HSE06": -7.28, "DD-PBE0": -7.37, "r²SCAN": -7.03, "PBEsol": -7.92}, "principal_values_in_HSE06_MHz": [-70.6, -49.6, -48.0], "axis_of_b_in_HSE06": "0.67 0.66 0.32", "quadrupole_coupling_eQVzz/h_MHz": {"HSE06": -25.8, "DD-PBE0": -25.8, "r²SCAN": -25.7, "PBEsol": -25.2}, "η_in_HSE06": 0.71}, {"nucleus": "¹⁷O", "count": 1, "place_Å": "-0.64 2.89 0.50", "from_the_nearest_atom_with_the_most_spin_Å": 2.74, "neighbours": "3 Zr at 2.06 to 2.12 Å", "spin_on_each_atom": {"HSE06": 0.017, "DD-PBE0": 0.018, "r²SCAN": 0.019, "PBEsol": 0.022}, "spin_in_its_sphere_in_HSE06": {"s": 0.001, "p": 0.014}, "isotropic_a_MHz": {"HSE06": -6.16, "DD-PBE0": -6.03, "r²SCAN": -7.23, "PBEsol": -5.47}, "core's_part_of_a_in_HSE06_MHz": 2.27, "axial_b_MHz": {"HSE06": -3.01, "DD-PBE0": -3.06, "r²SCAN": -3.34, "PBEsol": -3.44}, "principal_values_in_HSE06_MHz": [-12.2, -3.16, -3.14], "axis_of_b_in_HSE06": "-0.42 0.91 0.02", "quadrupole_coupling_eQVzz/h_MHz": {"HSE06": -0.86, "DD-PBE0": -0.82, "r²SCAN": -0.71, "PBEsol": -0.67}, "η_in_HSE06": 0.37}, {"nucleus": "¹⁷O", "count": 1, "place_Å": "2.65 2.45 -3.04", "from_the_nearest_atom_with_the_most_spin_Å": 5.09, "neighbours": "4 Zr at 2.16 to 2.28 Å", "spin_on_each_atom": {"HSE06": 0.007, "DD-PBE0": 0.007, "r²SCAN": 0.008, "PBEsol": 0.01}, "spin_in_its_sphere_in_HSE06": {"s": 0.001, "p": 0.005}, "isotropic_a_MHz": {"HSE06": -5.62, "DD-PBE0": -5.7, "r²SCAN": -6.4, "PBEsol": -6.36}, "core's_part_of_a_in_HSE06_MHz": 0.8, "axial_b_MHz": {"HSE06": -1.12, "DD-PBE0": -1.16, "r²SCAN": -1.26, "PBEsol": -1.43}, "principal_values_in_HSE06_MHz": [-7.86, -4.54, -4.46], "axis_of_b_in_HSE06": "0.37 0.73 -0.58", "quadrupole_coupling_eQVzz/h_MHz": {"HSE06": -0.88, "DD-PBE0": -0.87, "r²SCAN": -0.88, "PBEsol": -0.89}, "η_in_HSE06": 0.13}, {"nucleus": "⁹¹Zr", "count": 1, "place_Å": "1.25 -1.41 0.82", "from_the_nearest_atom_with_the_most_spin_Å": 2.11, "neighbours": "5 O at 2.10 to 2.19 Å and 2 N at 2.11 to 2.21 Å", "spin_on_each_atom": {"HSE06": -0.002, "DD-PBE0": -0.001, "r²SCAN": -0.003, "PBEsol": 0.005}, "spin_in_its_sphere_in_HSE06": {"s": -0.001, "d": -0.005}, "isotropic_a_MHz": {"HSE06": 5.06, "DD-PBE0": 4.97, "r²SCAN": 5.6, "PBEsol": 4.61}, "axial_b_MHz": {"HSE06": -1.61, "DD-PBE0": -1.61, "r²SCAN": -1.58, "PBEsol": -1.73}, "principal_values_in_HSE06_MHz": [6.79, 6.55, 1.84], "axis_of_b_in_HSE06": "0.77 0.16 -0.61", "quadrupole_coupling_eQVzz/h_MHz": {"HSE06": -45.5, "DD-PBE0": -45.5, "r²SCAN": -45.5, "PBEsol": -44.9}, "η_in_HSE06": 0.87}, {"nucleus": "⁹¹Zr", "count": 1, "place_Å": "-1.89 1.39 1.14", "from_the_nearest_atom_with_the_most_spin_Å": 2.21, "neighbours": "6 O at 2.06 to 2.29 Å and 1 N at 2.21 Å", "spin_on_each_atom": {"HSE06": 0.008, "DD-PBE0": 0.009, "r²SCAN": 0.008, "PBEsol": 0.014}, "spin_in_its_sphere_in_HSE06": {"d": 0.003}, "isotropic_a_MHz": {"HSE06": 4.83, "DD-PBE0": 4.42, "r²SCAN": 5.71, "PBEsol": 3.47}, "axial_b_MHz": {"HSE06": -0.97, "DD-PBE0": -0.99, "r²SCAN": -0.96, "PBEsol": -1.13}, "principal_values_in_HSE06_MHz": [6.06, 5.55, 2.89], "axis_of_b_in_HSE06": "-0.30 0.94 -0.15", "quadrupole_coupling_eQVzz/h_MHz": {"HSE06": 20.8, "DD-PBE0": 20.8, "r²SCAN": 20.6, "PBEsol": 20.3}, "η_in_HSE06": 0.87}], "agreement_between_methods": {"about": "Each is against HSE06. The overlap is 1 − Σ|s − s′|/Σ(|s| + |s′|) over all atoms, and is 1 where their spins are the same. The counts and the mean are over the shells above that have a principal value of 5 MHz or more in HSE06, and the mean is of the changes' sizes, in the principal value whose axis lies nearest to that of HSE06's largest. DD-PBE0 has nearly HSE06's share of exact exchange in this host, so their agreement is little test.", "DD-PBE0": {"overlap_of_the_atoms'_spins": 0.99, "shells_with_the_same_sign_of_a": "8 of 8", "same_strongest_shell": true, "mean_change_in_the_largest_principal_value_percent": 2}, "r²SCAN": {"overlap_of_the_atoms'_spins": 0.98, "shells_with_the_same_sign_of_a": "8 of 8", "same_strongest_shell": true, "mean_change_in_the_largest_principal_value_percent": 13}, "PBEsol": {"overlap_of_the_atoms'_spins": 0.93, "shells_with_the_same_sign_of_a": "8 of 8", "same_strongest_shell": false, "mean_change_in_the_largest_principal_value_percent": 9}}, "host_crystal": {"space_group": "P2_1/c", "primitive_cell_Å": ["5.1534 0.0000 -0.0098", "0.0000 5.2249 0.0000", "-0.8617 0.0000 5.2606"], "supercell_matrix": [[-1, -2, -1], [1, -2, 1], [-2, 1, 1]], "nearest_image_Å": 12.5}, "run_times": ["a rough start in PBEsol or PBEsol+U, an HSE06 relaxation, and the couplings in HSE06 and then in the three other methods, in VASP (144 atoms): 9,028 s on 16 vCPUs (Intel Xeon)."]}